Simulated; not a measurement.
{"formula": "Sr2Zn5Si3", "space_group": "P4mm", "property": "plasma frequency and Fermi velocity", "method": {"name": "r²SCAN", "program": "The DFT code and BoltzTraP2 26.3.1", "known_error": "In our tests on 28 metals, its plasma frequencies missed the measured ones by 13% in the median and were mostly too high, most of all in the magnets Fe and FeSn, at 1.7 and 2.6 times the measured."}, "notes": ["BoltzTraP2 interpolated the bands from 1768 irreducible k-points. The sums over the Fermi surface are at 300 K, without spin–orbit coupling. The plasma frequency is Drude's, unscreened. All electrons are taken to have one mean free path λ, which isn't calculated. Correlations that make electrons heavier are left out."], "structure": {"cell": {"a": 4.244, "c": 10.594}, "sites": [["Sr", "1a", 0, 0, 0], ["Sr", "1b", 0.5, 0.5, 0.4931], ["Zn", "1a", 0, 0, 0.6123], ["Zn", "2c", 0.5, 0, 0.2447], ["Zn", "2c", 0.5, 0, 0.7501], ["Si", "1a", 0, 0, 0.3778], ["Si", "1b", 0.5, 0.5, 0.1116], ["Si", "1b", 0.5, 0.5, 0.8832]], "relaxed_in": "r²SCAN", "starting_structure": "a calculated one from the Materials Project"}, "values": {"plasma_frequency_eV": 4.03, "rms_fermi_velocity_1e5_m_per_s": 6.92, "resistivity_times_mean_free_path_1e-16_ohm_m2": 22.6, "lowest_plasma_frequency_eV": 2.12, "highest_plasma_frequency_eV": 4.7, "resistivity_times_mean_free_path_along_best_axis_1e-16_ohm_m2": 17.1, "resistivity_times_mean_free_path_along_worst_axis_1e-16_ohm_m2": 62.8}, "ground_state": {"method": "r²SCAN", "program": "dft", "energy_above_hull_meV_per_atom": 4, "magnetic_order": "none"}, "notes_on_the_results": {"notes": ["The plasma frequency is 4.70 eV in the ab plane and 2.12 along c, with a root mean square of 4.03. On their own k-mesh, these sums have 0.25 states per eV and atom at the Fermi level.", "The resistivity times λ is 17.1 × 10⁻¹⁶ Ω m² in the ab plane and 62.8 along c, with a harmonic mean of 22.6."]}, "run_times": {"this_property": ["r²SCAN single point with band energies (10 atoms, 256 k-points, bands at 50 k-points): 20 s on 4 vCPUs (AMD EPYC).", "r²SCAN single point with band energies, 8 runs (10 atoms, 256 k-points): from 10 s (bands at 115 k-points) to 56 s (bands at 1,768 k-points) on 16 vCPUs (AMD EPYC), summing to 2.9 min.", "BoltzTraP2, band interpolation and Boltzmann transport, 5 runs (10 atoms): from 6 s (4 bands, 50 irreducible k-points) to 27 s (5 bands, 1,768 irreducible k-points) on 4 vCPUs (AMD EPYC), summing to 54 s.", "Together these used 52 vCPU-minutes."]}}